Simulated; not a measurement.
{"formula": "Cs2Zr7CI18", "space_group": "R-3", "property": "spin–orbit splittings at the band edges", "method": {"name": "r²SCAN with spin–orbit coupling", "program": "dft", "known_error": "In our tests on 11 semiconductors with no atom heavier than tellurium, r²SCAN's split-off energies were typically 5% under the measured ones (in Carrier and Wei, arXiv:cond-mat/0403409), while its gaps are usually too narrow, and its spin splittings have had only one test against measurement (Sakano et al., arXiv:1205.3005)."}, "notes": ["The bands, and so the gap, were made self-consistent with spin–orbit coupling, with no atom moved.", "The crystal has an inversion, which with time reversal keeps every level twofold, so no band's spins are split.", "Coordinates of k are in the reciprocal axes of the conventional cell."], "caution": "Some of these results are doubtful; see the notes after them.", "values": {"r²SCAN_gap_without_the_coupling_eV": 0.1, "r²SCAN_gap_with_the_coupling_eV": 0.1, "valence_top_at": "zone-boundary point k = (0, 0, 1.5)", "conduction_bottom_at": "zone-boundary point k = (0.5, 0, 0.5)", "valence_spin_splitting_meV": 0, "valence_spin_splitting_coefficient_α_eV_Å": 0, "conduction_spin_splitting_meV": 0, "conduction_spin_splitting_coefficient_α_eV_Å": 0}, "structure": {"cell": {"a": 10.76, "c": 29.416}, "sites": [["Cs", "6c", 0, 0, 0.2766], ["Zr", "3a", 0, 0, 0], ["Zr", "18f", 0.0423, 0.1908, 0.5444], ["C", "3b", 0, 0, 0.5], ["I", "18f", 0.0373, 0.235, 0.9438], ["I", "18f", 0.045, 0.2431, 0.1671], ["I", "18f", 0.0522, 0.2374, 0.3882]], "relaxed_in": "r²SCAN+rVV10", "starting_structure": "a calculated one from the Materials Project"}, "ground_state": {"method": "r²SCAN+rVV10", "program": "dft", "energy_above_hull_meV_per_atom": 0, "magnetic_order": "none"}, "notes_on_the_results": {"notes": ["Without the coupling, the conduction edge at the zone-boundary point k = (0.5, 0, 0.5) has three levels within 213 meV. With it, the second pair of levels there lies 148 meV higher than the first, and the third 251 meV higher. The closest fit to one threefold level has a split-off energy of 106 meV, with the reverse of the coupling's sign in p orbitals. That doesn't count as a value, since unrelated levels can fit an energy so far under their spread by chance.", "Without the coupling, the valence edge isn't a threefold level that lies clear of the other bands, so it gets no split-off energy.", "The remaining notes are on the crystal's structure and ground state.", "The ground state's band edges weren't searched for again with spin–orbit coupling, so its gap with that may be too wide.", "In r²SCAN+rVV10, a gap as narrow as this crystal's is often half the real one, or less."]}, "run_times": {"this_property": ["r²SCAN single point (28 atoms, 16 k-points): 23 s on 4 vCPUs (AMD EPYC).", "r²SCAN single point (28 atoms, 50 k-points): 13 s on 16 vCPUs (AMD EPYC).", "r²SCAN single point with band energies, 3 runs (28 atoms, 3×3×3 k-mesh): from 17 s (bands at 7 k-points) to 37 s (bands at 47 k-points) on 16 vCPUs (AMD EPYC), summing to 86 s.", "r²SCAN+SOC single point with band energies (28 atoms, 16 k-points, with a search for the band edges over many further k-points): 38 s on 16 vCPUs (AMD EPYC).", "Together these used 38 vCPU-minutes."]}}